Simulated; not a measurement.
{"formula": "Y2Te5O13", "space_group": "P-1", "property": "relaxed structure and formation energy", "method": {"name": "r²SCAN+rVV10", "program": "our DFT code", "known_error": "On layered crystals in our tests, it missed measured formation enthalpies by 0.08 eV per atom and volumes by 1.9% on average. Its competing phases and elements may have used any of our builds. Put on one zero, their energies agreed within 0.13 meV per atom in nine of ten, but about one magnetic run in fifty ended in another state."}, "notes": ["A learned potential took the relaxation's first steps, and DFT finished it. No distortion of lower symmetry was looked for, except any that an order of spins or orbitals brings, so the crystal may be unstable against one.", "The values with spin–orbit coupling rest on a further run, with no atom moved. All the others leave it out. In our tests on six compounds, our DFT code and VASP differed by 0.01 eV per atom on average in the coupling's effect on the formation energy.", "The hull is built from a list of measured and predicted phases of these elements, in the same method. Most of those were relaxed by a learned potential and then loosely by DFT, which in a few left the potential's cell as it was.", "In our tests the cohesive energies of 22 transition metals missed by 0.4 eV per atom on average, and a compound carries its elements' errors in proportion.", "A label such as Y1 counts that element's sites, in the structure's order.", "Our list of phases has no other structure of this formula, so none was compared.", "The gap in r²SCAN+rVV10 is typically 20 to 30% too narrow, by our tests."], "values": {"formation_energy_eV_per_atom": -1.914, "energy_above_hull_meV_per_atom": 5, "cohesive_energy_eV_per_atom": 4.83, "band_gap_eV": 3.39, "gap_is_direct": false, "least_direct_gap_eV": 3.5, "density_g_per_cm3": 5.64, "volume_Å3_per_atom": 15.08, "magnetic_order": "none", "formation_energy_with_spin_orbit_eV_per_atom": -1.9, "band_gap_with_spin_orbit_eV": 3.35, "least_direct_gap_with_spin_orbit_eV": 3.45, "dimensions_of_bonding": 2, "is_polar": false, "nearest_neighbours_Å": {"Te–O": 1.86, "Y–O": 2.2}, "neighbours": {"Y1": "7 O (6 at 2.20 to 2.35 and 1 at 2.74 Å) [distorted YO₇ pentagonal bipyramid]", "Y2": "8 O at 2.29 to 2.59 Å", "Te1 and Te2": "3 O at 1.86 to 1.98 Å [TeO₃ trigonal pyramid]", "Te3": "3 O (2 at 1.88 and 1 at 1.92 Å) [TeO₃ trigonal pyramid]", "Te4": "4 O (3 at 1.88 to 1.94 and 1 at 2.43 Å) [TeO₃ trigonal pyramid]", "Te5": "4 O (2 at 1.87, 1 at 2.06 and 1 at 2.13 Å)", "O1, O2, O4 and O10": "1 Te at 1.86 to 1.88 Å and 1 Y at 2.20 to 2.33 Å", "O3, O11 and O12": "2 Te at 1.92 to 2.13 Å (129 to 136° apart)", "O5, O9 and O13": "1 Te at 1.87 to 1.90 Å and 2 Y (1 at 2.24 to 2.31 and 1 at 2.54 to 2.74 Å)", "O6 and O7": "1 Te at 1.87 Å and 2 Y at 2.28 to 2.37 Å", "O8": "2 Te at 1.88 and 2.43 Å and 1 Y at 2.32 Å"}, "shortest_distances_of_other_pairs_Å": {"Y–Y": 3.83}, "lowest_mixture_of_other_formulas": [{"formula": "Y2Te4O11", "space_group": "C2/c", "share_of_atoms": 0.85, "formation_energy_eV_per_atom": -2.06, "structure_is_from": "the Materials Project"}, {"formula": "TeO2", "space_group": "P4_32_12", "share_of_atoms": 0.15, "formation_energy_eV_per_atom": -1.121, "structure_is_from": "the Materials Project"}], "energy_above_that_mixture_meV_per_atom": 5}, "structure": {"cell": {"a": 6.939, "b": 8.597, "c": 10.488, "alpha": 88.82, "beta": 86.72, "gamma": 74.97}, "sites": [["Y", "2i", 0.0028, 0.2632, 0.2627], ["Y", "2i", 0.4474, 0.4724, 0.3206], ["Te", "2i", 0.1233, 0.3472, 0.6072], ["Te", "2i", 0.1555, 0.8047, 0.1353], ["Te", "2i", 0.2743, 0.3941, 0.9818], ["Te", "2i", 0.2915, 0.8812, 0.4712], ["Te", "2i", 0.4333, 0.9041, 0.8035], ["O", "2i", 0.0464, 0.3495, 0.0628], ["O", "2i", 0.059, 0.0164, 0.1902], ["O", "2i", 0.0622, 0.2691, 0.7804], ["O", "2i", 0.0609, 0.8202, 0.5325], ["O", "2i", 0.1226, 0.4908, 0.3942], ["O", "2i", 0.2351, 0.4953, 0.6843], ["O", "2i", 0.3124, 0.7345, 0.7909], ["O", "2i", 0.3298, 0.7427, 0.2686], ["O", "2i", 0.3327, 0.222, 0.2778], ["O", "2i", 0.3351, 0.5136, 0.1148], ["O", "2i", 0.3417, 0.9836, 0.6249], ["O", "2i", 0.46, 0.1928, 0.0179], ["O", "2i", 0.4651, 0.674, 0.4966]], "relaxed_in": "r²SCAN+rVV10", "before_relaxation": {"source": "a calculated one from the Materials Project", "space_group": "P-1", "cell": {"a": 6.968, "b": 8.657, "c": 10.575, "alpha": 88.93, "beta": 86.9, "gamma": 75}, "sites": [["Y", "2i", 0.0017, 0.2616, 0.2619], ["Y", "2i", 0.4471, 0.4728, 0.3212], ["Te", "2i", 0.1221, 0.3494, 0.6074], ["Te", "2i", 0.154, 0.8038, 0.139], ["Te", "2i", 0.2736, 0.3946, 0.9847], ["Te", "2i", 0.2925, 0.8787, 0.4736], ["Te", "2i", 0.4362, 0.9016, 0.8027], ["O", "2i", 0.0468, 0.3501, 0.0641], ["O", "2i", 0.0597, 0.0147, 0.1922], ["O", "2i", 0.0623, 0.2695, 0.7783], ["O", "2i", 0.0631, 0.819, 0.5349], ["O", "2i", 0.1227, 0.4911, 0.3948], ["O", "2i", 0.2342, 0.4956, 0.6845], ["O", "2i", 0.3141, 0.7344, 0.7893], ["O", "2i", 0.3267, 0.7416, 0.2714], ["O", "2i", 0.3308, 0.2237, 0.2772], ["O", "2i", 0.3342, 0.5137, 0.1165], ["O", "2i", 0.3451, 0.9797, 0.6255], ["O", "2i", 0.4585, 0.1954, 0.0205], ["O", "2i", 0.4654, 0.6728, 0.4975]]}}, "notes_on_the_results": {"notes": ["Through its 7 O, Y1 shares edges with 2 Y and 1 Te, and corners with 5 Te. Through its 8 O, Y2 shares edges with 3 Y and 2 Te, and corners with 5 Te. Through its 3 to 4 O, each Te shares an edge with 0 to 1 Y, and corners with 2 Y and 1 to 2 Te (Te–O–Te 124 to 136°).", "The strongest bonds, judged by their lengths, form layers, and the shortest contact between those is Te–O at 2.75 Å.", "The formation energy is relative to hcp Y (ferromagnetic in r²SCAN+rVV10, unlike the real metal; the moments lower that metal by about 40 meV per Y atom), trigonal Te and O₂ molecules.", "The relaxed crystal is itself among the listed phases, one from the Materials Project, and the Materials Project or the COD lists a sample in its space group.", "No moments survive from a start with parallel spins.", "The band gap is indirect, from the zone-boundary point k = (0.5, 0, 0) to the zone-boundary point k = (0, 0.5, 0.5). The least direct gap lies at a point near k = (0.48, 0.08, −0.05). Here k is in the reciprocal axes of the conventional cell."]}, "run_times": {"relaxation_and_ground_state": ["The learned potential PET-MAD, first guess at the structure, which DFT may not use (40 atoms): 23 s on 4 vCPUs (AMD EPYC).", "Our DFT code, r²SCAN+rVV10 single point, 2 runs (40 atoms): 10 s (12 k-points) and 18 s (18 k-points, spin-polarised) on 16 vCPUs (AMD EPYC).", "Our DFT code, r²SCAN+rVV10 relaxation, 2 runs (40 atoms): 35 s (18 k-points, 11 steps) and 44 s (72 k-points, 2 steps) on 16 vCPUs (AMD EPYC).", "Our DFT code, r²SCAN+rVV10 single point with band energies, 3 runs (40 atoms, 18 k-points): from 15 s (bands at 30 k-points) to 32 s (bands at 74 k-points) on 16 vCPUs (AMD EPYC), summing to 68 s.", "Our DFT code, r²SCAN+rVV10+SOC single point with band energies (40 atoms, 12 k-points, bands at 15 k-points): 32 s on 16 vCPUs (AMD EPYC).", "Together these used 57 vCPU-minutes."]}}